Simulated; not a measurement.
{"formula": "NaIn2SbO6", "space_group": "R3", "property": "band gap", "method": {"name": "HSE06, without phonons or spin–orbit coupling, but for the values that name the coupling", "program": "dft", "known_error": "In our tests on 31 oxides and halides of Zn, Cd, Ga, In, Ge, Sn or Sb, HSE06's gap was nearly always narrower than the measured one, by 0.55 eV on average."}, "notes": ["The change that spin–orbit coupling makes to the gap is from HSE06 made self-consistent with it.", "Coordinates of k are in the reciprocal axes of the conventional cell."], "values": {"band_gap_eV": 3.2, "gap_type": "indirect", "valence_top_at": "zone-boundary point k = (0, 0.5, 1)", "conduction_bottom_at": "Γ", "least_direct_gap_eV": 3.29, "least_direct_gap_at": "Γ", "band_gap_with_spin_orbit_eV": 3.2, "least_direct_gap_with_spin_orbit_eV": 3.28}, "structure": {"cell": {"a": 5.46, "c": 14.678}, "sites": [["Na", "3a", 0, 0, 0], ["In", "3a", 0, 0, 0.2144], ["In", "3a", 0, 0, 0.7215], ["Sb", "3a", 0, 0, 0.5174], ["O", "9b", 0.0256, 0.3388, 0.1176], ["O", "9b", 0.0656, 0.687, 0.2736]], "relaxed_in": "r²SCAN", "starting_structure": "a calculated one from the Alexandria database"}, "ground_state": {"method": "r²SCAN", "program": "dft", "energy_above_hull_meV_per_atom": 32, "band_gap_eV": 2.18, "band_gap_with_spin_orbit_eV": 2.18, "magnetic_order": "none"}, "run_times": {"this_property": ["HSE06 single point with band energies, 2 runs (10 atoms): 9 s (3×3×3 k-mesh, bands at 1 k-point) and 71 s (98 k-points, bands at 2 k-points) on 16 vCPUs (Intel Xeon).", "HSE06+SOC single point with band energies (10 atoms, 3×3×3 k-mesh, bands at 1 k-point): 71 s on 16 vCPUs (Intel Xeon).", "Together these used 40 vCPU-minutes."]}}